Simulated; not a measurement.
{"formula": "La5Sn2Si2", "space_group": "Cmce", "property": "Bader charges", "method": {"name": "r²SCAN, with Bader's analysis of the density", "program": "our DFT code", "known_error": "In our tests on over 100 crystals, our DFT code's and VASP's mean charges of an element differed by 0.01 e in the median, and by about 0.3 e at most, in perchlorates, where our DFT code's match a calculation with all the electrons."}, "notes": ["Sites are numbered by element in the order of the structure's list, and are given only where an element's atoms differ by 0.05 e or more.", "A Bader charge is not an oxidation state: in a salt it's usually smaller, and in an alloy it also counts how the atoms share the space.", "Our own script averages the atoms' charges, and gives any maximum of the density on a bond between two like atoms of a non-metal or metalloid to those atoms.", "Electrons between the atoms, as in an electride, count as an atom's unless the density has a maximum there.", "The values leave out spin–orbit coupling.", "The remaining notes are on the crystal's structure and ground state.", "r²SCAN can give a metal moments that are too large, or that the real one lacks, and can choose the wrong order."], "caution": "The crystal's structure or ground state is in some doubt; see the notes after the results.", "structure": {"cell": {"a": 16.092, "b": 8.312, "c": 8.344}, "sites": [["La", "4a", 0, 0, 0], ["La", "16g", 0.1325, 0.1777, 0.3249], ["Sn", "8d", 0.2082, 0, 0], ["Si", "8f", 0, 0.1077, 0.6081]], "relaxed_in": "r²SCAN", "starting_structure": "a calculated one from the Alexandria database"}, "values": {"mean_charges_e": {"La": 1.34, "Sn": -1.72, "Si": -1.62}, "charges_of_unlike_sites_e": {"La1": 1.21, "La2": 1.37}, "mean_basin_volumes_Å3": {"La": 25.7, "Sn": 42.9, "Si": 32.4}}, "ground_state": {"method": "r²SCAN", "program": "our DFT code", "energy_above_hull_meV_per_atom": 37, "magnetic_order": "ferromagnetic", "kind_of_order_is_decided_in_this_method": false}, "notes_on_the_results": {"notes": ["The remaining notes are on the crystal's structure and ground state.", "The magnetic order is undecided, since the lowest states are too close to rank with confidence."]}, "run_times": {"this_property": ["Our DFT code, r²SCAN single point with Bader charges (18 atoms, 180 k-points, spin-polarised): 70 s on 16 vCPUs (AMD EPYC)."]}}